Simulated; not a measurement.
{"film": "amorphous Zr₂Al₂O₇", "guest": "La", "method": "Plane-wave PAW DFT in our DFT code, at Γ, in fixed periodic cells with one added atom of the guest. Many starts were proposed by a learned potential, and r²SCAN found every structure here, with a cutoff of 330 eV, coarse grids and a held total spin. Energies are single points at those structures, with a free spin and the program's search for lower electronic states, in r²SCAN, r²SCAN+rVV10 and PBEsol at 570 eV, and in HSE06 and DD-PBE0 at 510 eV. (The cutoffs are smooth, and the program's warnings quote their upper ends, 10% higher.) Another method may prefer another site, spin or path than r²SCAN's. DD-PBE0 is PBE0 with 1/ε∞ of exact exchange, here 0.26. A full shell with a wide gap was tested for a magnetic state only in r²SCAN. There is no spin–orbit coupling, and no thermal or zero-point term. A cell's highest filled and lowest empty Kohn–Sham levels are given where they lie at the guest, shifted for its images, which can put them outside the gap.", "cells": "The film is modelled by 6 periodic cells, with no surface, which were chosen from 8 for a low energy and a wide gap. First the learned potential PET-MAD-S 1.6 quenched them from the melt at a median rate of about 60 K/ps, with springs to keep hot anions from pairing. r²SCAN, in an earlier build of our DFT code, then aged each by keeping whichever of over 100 local disturbances lowered it, and r²SCAN+rVV10 relaxed it to zero stress. This record uses 2 of them.", "check_against_measurements": "We found no measured energy of solution or charge level to check these against. Ten ions' bonds in silica, two silicate glasses and As₂Se₃ were a mean of 3.7% from those in X-ray absorption, and mostly too long, which missed our mark of 3%. The measured ions have compensating charges nearby, which these lack, and six are in a glass of another composition.", "known_errors": "Cells scatter by a median 0.14 eV, and in 10 trials another seed's first search moved the stablest energy by a mean of 0.15 eV (each about 6% of a typical one), and at worst by 0.65 eV. In cells four times as large, 9 energies at charge +1 moved by a mean of 0.02 eV (about 1%), 16 at +2 by 0.10 eV (2%), and 10 at higher charges by 0.25 eV (5%), and at worst by 0.53 eV. About a tenth of charged sites have a potential that is centred away from the guest, and can be further off. VASP's r²SCAN, at the same structures, differed from 21 energies of solution by a mean of 0.04 eV (1.5%). A search twice as hard found a site over 0.1 eV lower for 16 of 81 charges, and ended that much higher for 3. Real films have rarer and deeper sites, and other defects, than a few small cells do, and their density may differ.", "film_alone": {"atoms_in_a_cell": {"Al": 20, "O": 70, "Zr": 20}, "density_g_per_cm3": 4.74, "r²SCAN_permittivity_at_Γ_as_a_median_of_three_cells": {"static": 15.85, "optical": 3.91}, "gap_at_Γ_eV": {"r²SCAN": 4.27, "r²SCAN+rVV10": 4.26, "PBEsol": 3.74, "HSE06": 5.4, "DD-PBE0": 6.26}}, "definitions": "An energy of solution is that of moving one atom from its own crystal (fcc La, relaxed in each semilocal method on a dense mesh), or from the vacuum, to the lowest site found in a cell. Any electrons go to or from the middle of that method's gap. A real contact sets another Fermi level, and each eV higher adds the charge × 1 eV, so a negative energy needn't mean that the metal dissolves. A charge is the whole cell's, and needn't be the guest's oxidation state. Its images are corrected by Kumagai and Oba's scheme. Charges from 0 to +3 were tried. A learned potential relaxed over 100 starts in a cell, in its voids and its bonds, and at each charge r²SCAN relaxed the lowest few and some others. In cell 1 r²SCAN also started from low sites found there for Ir, In and Mo. In cell 2 r²SCAN also started from low sites found there for Y, Sn and Mo. The guest replaces no atom, so a slow reaction with the film could end lower. A charge has values only if r²SCAN leaves no loose electron, hole or spin in the film in at least half of the cells, though the film's own bonds may take up or give a pair of electrons. A level under 0 or over the gap lies in a band. Two of the film's atoms count as bonded up to 0.33 Å over their covalent radii's sum, unless both are Si, Ge, B or P and they share two or more N, O or C neighbours. A bond is listed as broken or made only if their distance also changes by over 0.5 Å, and a metal's contacts with metals, Si or Ge aren't listed.", "stablest_charge_at_mid-gap": {"r²SCAN": "+3", "r²SCAN+rVV10": "+3", "PBEsol": "+3", "HSE06": "+3", "DD-PBE0": "+3"}, "its_mean_energy_of_solution_eV": {"from_its_crystal": {"r²SCAN": -4.28, "r²SCAN+rVV10": -4.58, "PBEsol": -4.05}, "from_the_free_atom": {"r²SCAN": -8.21, "r²SCAN+rVV10": -8.8, "PBEsol": -8.8, "HSE06": -8.7, "DD-PBE0": -8.82}}, "references'_moments_μB": {"the_free_atom": {"r²SCAN": 3.0, "r²SCAN+rVV10": 3.0, "PBEsol": 1.0, "HSE06": 1.0, "DD-PBE0": 1.0}}, "methods_agree_on": {"the_sign_from_its_crystal": true, "the_sign_from_the_free_atom": true}, "by_charge": {"+3": {"mean_from_its_crystal_eV": {"r²SCAN": -4.28, "r²SCAN+rVV10": -4.58, "PBEsol": -4.05}, "mean_from_the_free_atom_eV": {"r²SCAN": -8.21, "r²SCAN+rVV10": -8.8, "PBEsol": -8.8, "HSE06": -8.7, "DD-PBE0": -8.82}, "r²SCAN_lowest_sites": {"cell 1": {"charge_correction_in_that_eV": 1.05, "film's_bonds_changed": {"broken": {"Al–O": 9, "Zr–O": 8}, "made": {"Al–O": 11, "Zr–O": 8}}, "neighbours_Å": "O 2.24, O 2.32, O 2.44, O 2.48, O 2.54, O 2.61, O 2.98, O 3.05", "guest's_Bader_charge_e": 2.19, "cell's_moment_μB": 0, "atoms_within_3.6_Å_of_the_guest_xyz": "O 1.52 -0.50 1.57; O 0.00 -0.92 -2.13; O -2.36 0.44 0.38; O -0.85 1.63 -1.66; O 2.28 0.90 -0.67; O 0.85 2.16 1.17; O -0.65 -2.84 -0.61; O -0.68 0.59 2.91; Al 3.01 -0.12 0.60; Al -2.53 1.27 -1.20; Al 0.50 -2.63 -1.98; Al 0.65 1.69 2.90; O -1.52 -2.36 2.05; Al 1.81 -2.16 2.09; Zr -3.06 -1.39 1.21"}, "cell 2": {"from_its_crystal_eV": -5.24, "charge_correction_in_that_eV": 1.33, "film's_bonds_changed": {"broken": {"Al–O": 12, "Zr–O": 15}, "made": {"Al–O": 13, "Zr–O": 16}}, "neighbours_Å": "O 2.39, O 2.44, O 2.54, O 2.54, O 2.57, O 2.61, O 2.69, O 2.69, O 2.84, O 2.88, O 3.23", "guest's_Bader_charge_e": 2.21, "cell's_moment_μB": 0, "atoms_within_3.6_Å_of_the_guest_xyz": "O -2.06 -0.71 0.97; O -1.96 0.50 -1.36; O 1.73 -1.85 -0.16; O -0.37 -1.10 -2.26; O 2.34 0.80 -0.71; O 0.43 -1.43 2.14; O 1.36 1.24 1.96; O -0.78 -2.56 -0.25; O -1.64 1.82 1.44; O 0.44 1.67 -2.31; Al -0.10 2.30 2.23; Al -1.18 0.43 -2.96; O 0.52 3.14 0.55; Al 3.03 -0.92 -1.01; Al 1.97 -2.18 1.61; Zr -2.31 -1.91 -1.60; Al 2.13 1.14 -2.46; Al 1.11 -0.13 3.29; Al 0.72 -3.34 -0.94"}}}}, "charges_with_no_value": {"0": "In r²SCAN an electron lies in the film, away from the guest, in most or all of the cells.", "+1": "In r²SCAN an electron lies in the film, away from the guest, in most or all of the cells.", "+2": "In r²SCAN an electron lies in the film, away from the guest, in most or all of the cells."}, "run_times": ["the guest's starting places, by geometry alone, 2 runs: 7 s each on 4 vCPUs (Intel Xeon).", "relaxations with a learned potential, and not DFT, 16 runs (111 atoms): 5 to 35 s each on one shared H100.", "relaxations at each charge, in r²SCAN at the searches' cutoff, in our DFT code, 2 runs (111 atoms): 678 to 1,594 s each on 16 vCPUs (Intel Xeon 6975P-C, Intel Xeon Platinum 8488C).", "relaxations at each charge, in r²SCAN at the searches' cutoff, in our DFT code, 3 runs (111 atoms): 3 to 238 s each on 4 vCPUs (AMD EPYC, AMD EPYC 9755).", "relaxations of the film with the guest taken out, in r²SCAN at the searches' cutoff, in our DFT code, 3 runs (110 atoms): 106 to 175 s each on 4 vCPUs (AMD EPYC, AMD EPYC 9755).", "single points in r²SCAN, with the search for lower states, in our DFT code, 3 runs (110 atoms): 65 to 156 s each on 8 vCPUs (AMD EPYC 9755).", "single points in r²SCAN, then r²SCAN+rVV10, then PBEsol, with the search for lower states, in our DFT code, 4 runs (110 to 111 atoms): 90 to 157 s each on 8 vCPUs (AMD EPYC, AMD EPYC 9755).", "single points in HSE06, then DD-PBE0, with the search for lower states, in our DFT code, 2 runs (110 atoms): 14 to 20 s each on one H200.", "single points in HSE06, then DD-PBE0, with the search for lower states, in our DFT code, 2 runs (111 atoms): 16 to 18 s each on one H100.", "the free atom in r²SCAN, in our DFT code (1 atoms): 119 s on 8 vCPUs (AMD EPYC).", "the free atom in r²SCAN+rVV10, in our DFT code (1 atoms): 150 s on 8 vCPUs (AMD EPYC).", "the free atom in PBEsol, in our DFT code (1 atoms): 238 s on 8 vCPUs (AMD EPYC).", "the free atom in HSE06, in our DFT code (1 atoms): 66 s on 8 vCPUs (AMD EPYC).", "the free atom in DD-PBE0, in our DFT code (1 atoms): 142 s on 8 vCPUs (AMD EPYC).", "the guest's own crystal, relaxed in r²SCAN, in our DFT code (1 atoms): 37 s on 8 vCPUs (AMD EPYC).", "the guest's own crystal, relaxed in r²SCAN+rVV10, in our DFT code (1 atoms): 22 s on 8 vCPUs (AMD EPYC).", "the guest's own crystal, relaxed in PBEsol, in our DFT code (1 atoms): 11 s on 8 vCPUs (AMD EPYC)."]}